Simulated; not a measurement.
{"formula": "Ra2BiI", "space_group": "R-3m", "property": "effective masses", "method": {"name": "r²SCAN+rVV10 without spin–orbit coupling or phonons, as the bare bands' conductivity masses, averaged over each edge's carriers at 300 K", "program": "The DFT code and BoltzTraP2 26.3.1", "known_error": "Without spin–orbit coupling, masses in compounds of Tl, Pb, Bi, Po or At can be far off, and in our tests on two lead chalcogenides were about four times the measured ones or more."}, "notes": ["A carrier's mass is the harmonic mean over directions.", "The distance to the next band is the least at one k-point, among the states within 0.1 eV of the edge.", "Spin–orbit coupling on its heavy atoms can change the masses markedly.", "Coordinates of k are in the reciprocal axes of the conventional cell.", "The remaining notes are on the crystal's structure and ground state.", "Nearly all the compounds of Ra from which the hull is built are copies of like elements' compounds, so a missing competing phase is likelier than usual.", "The ground state's two gaps alone don't show whether spin–orbit coupling has inverted the bands.", "Without spin–orbit coupling, the gap in r²SCAN+rVV10 of a compound of Pb, Bi or Po can be far wider than the real one, as it is in PbTe and Bi₂Te₃.", "With spin–orbit coupling a gap in r²SCAN+rVV10 is usually too narrow, unless the bands are inverted, so it needn't be nearer the real one than the gap without."], "caution": "Some of these results are doubtful; see the notes after them.", "structure": {"cell": {"a": 5.262, "c": 25.153}, "sites": [["Ra", "6c", 0, 0, 0.2591], ["Bi", "3a", 0, 0, 0], ["I", "3b", 0, 0, 0.5]], "relaxed_in": "r²SCAN+rVV10", "starting_structure": "a guess, made by putting other elements into another crystal's structure, with its cell estimated from like compounds, by learned potentials and a fit to DFT's volumes"}, "values": {"electron_mass_mₑ": 0.41, "electron_masses_by_direction_mₑ": {"in the ab plane": 0.41, "along c": 0.39}, "electron_density_of_states_mass_mₑ": 1.0, "effective_density_of_conduction_states_at_300_K_per_cm3": 2.5e+19, "conduction_bottom_at": "zone-boundary point k = (0, 0.5, 1)", "distance_to_the_next_conduction_band_eV": 1.3, "hole_mass_mₑ": 2.4, "hole_masses_by_direction_mₑ": {"in the ab plane": 1.8, "along c": 6.3}, "hole_density_of_states_mass_mₑ": 11, "effective_density_of_valence_states_at_300_K_per_cm3": 8.5e+20, "valence_top_at": "zone-boundary point k = (0, 0.5, 1)", "distance_to_the_next_valence_band_eV": 0.0}, "ground_state": {"method": "r²SCAN+rVV10", "program": "dft", "energy_above_hull_meV_per_atom": 0, "magnetic_order": "none"}, "notes_on_the_results": {"notes": ["HSE06 puts the conduction bottom at Γ, so the electrons' masses may differ from these.", "HSE06 puts the valence top at Γ, so the holes' masses may differ from these.", "With spin–orbit coupling the valence top is at Γ, so the holes' masses may differ from these."]}, "run_times": {"this_property": ["r²SCAN+rVV10 single point with band energies (4 atoms, 49 k-points, bands at 35 k-points): 21 s on 4 vCPUs (Intel Xeon).", "r²SCAN+rVV10 single point with band energies, 5 runs (4 atoms, 49 k-points): from 13 s (bands at 206 k-points) to 26 s (bands at 320 k-points) on 16 vCPUs (Intel Xeon), summing to 95 s.", "BoltzTraP2, band interpolation and Boltzmann transport (4 atoms, 3 bands, 726 irreducible k-points): 22 s on 4 vCPUs (Intel Xeon).", "Together these used 28 vCPU-minutes."]}}